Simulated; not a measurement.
{"material": "amorphous Nb₃₅La₃₄Zr₃₁ oxide", "family": "amorphous high-κ oxides", "design": {"base": "La", "second": "Nb", "second_percent": 35, "third": "Zr", "third_percent": 31, "fourth": null, "fourth_percent": 0, "nitrogen": 0}, "nominal_atomic_percent": {"La": 11.31, "Nb": 11.65, "O": 66.72, "Zr": 10.32}, "method": "One cell of this glass, which learned potentials quenched from the melt and DFT then relaxed. One cell's values scatter about the glass's. Springs kept the hot anions from pairing. So fast a quench leaves more disorder than a real glass has, and the composition may really crystallise or unmix. VASP then calculated the cells in r²SCAN+rVV10 at one k-point, without spin. A cell counts as relaxed if no force is over 0.15 eV/Å. A learned potential proposes how the ions follow a strain or a field, and directions in which it slides are pinned. That can leave one cell's modulus a fifth too high. The moduli are Voigt's averages, an upper bound. Neighbours are counted within 1.32 times the cation's usual distance to its three nearest anions, and their means are over the cations. The mean bond length averages each kind of bond's median. The formation energy is from the elements' crystals and molecules, whose runs had their own cutoff and k-meshes, with no correction. The electrons' responses are plain r²SCAN's. The spectrum is of independent electrons on a finer mesh, with the empty bands raised by HSE06's shift. Tauc's line is fitted where α is 30,000 to 200,000 per cm, and no gap is given where it ends well below the cells' lowest transitions. The index is at 633 nm, from ε∞ in a finite field, with that spectrum's dispersion.", "check_against_measurements": {"summary": "Against measurements on dense films and bulk glasses of oxides and oxynitrides, this method's mean error, and its root-mean-square error in a change, were: density 1% low and 5% (45 cases); Young's modulus 18% low and 21% (29 cases); index 1% high and 3% (34 cases); dielectric constant κ 3% low and 37% (76 cases); Tauc gap 13% low and 23% (31 cases, and 1 with no value). Over amorphous materials of all sorts, they were 1% high and 2% for 50 bond lengths, and 1% high and 13% for 53 coordination numbers. No formation energy or thermal conductivity was compared.", "properties": {"density": {"bar": "met", "least_change_taken_as_resolved": "12%"}, "Young's modulus": {"bar": "missed, with an error in a change of 21% (23% among films), against a bar of 11% and 64% for predicting no change", "least_change_taken_as_resolved": "26%"}, "refractive index": {"bar": "missed, with an error in a change of 4.1% among films, against a bar of 3.5% and 19% for predicting no change", "least_change_taken_as_resolved": "7%"}, "dielectric constant κ": {"bar": "missed, with an error in a change of 37% (45% among films), against a bar of 15% and 90% for predicting no change", "least_change_taken_as_resolved": "57%"}, "Tauc gap": {"bar": "missed, with an error in a change of 23%, against a bar of 9% and 39% for predicting no change", "least_change_taken_as_resolved": "26%"}, "mean bond length": {"bar": "missed, with an error in a change of 2.7% among films, against a bar of 2% and 22% for predicting no change", "least_change_taken_as_resolved": "4%"}, "mean coordination number": {"bar": "missed, with an error in a change of 13% (15% among films), against a bar of 10% and 69% for predicting no change", "least_change_taken_as_resolved": "17%"}}}, "known_limit": "In the comparison with measurements, five of nine films with much La or Zr had a calculated κ of 1.6 to 1.8 times the measured one, though two of LaLuO₃ had a third too little. So a rise in κ that comes from adding either may not be real.", "atoms_in_the_cell": {"La": 11, "Nb": 11, "O": 64, "Zr": 10}, "density_g_per_cm3": 5.434, "youngs_modulus_gpa": 89.617, "mean_coordination": 6.406, "mean_bond_length_angstrom": 2.224, "formation_energy_ev_per_atom": -3.443, "static_dielectric_constant": 24.178, "refractive_index": 2.121, "tauc_gap_ev": 4.661, "bulk_modulus_gpa": 95.914, "shear_modulus_gpa": 33.333, "electronic_dielectric_constant": 4.33, "hse06_gap_between_levels_at_gamma_ev": 4.643, "failures": [], "structure_from_the_learned_potential": {"cubic_cell_side_angstrom": 11.153, "positions_angstrom": {"La": [[5.274, 5.42, 5.521], [9.907, 3.62, 9.554], [7.311, 8.101, 2.818], [0.448, 2.18, 2.434], [10.684, 10.981, 10.162], [7.316, 8.669, 6.683], [7.628, 1.704, 1.502], [3.8, 8.832, 4.558], [4.002, 3.866, 1.602], [1.421, 6.488, 10.762], [4.153, 0.23, 7.613]], "Nb": [[6.977, 10.526, 10.084], [2.391, 2.471, 10.048], [1.749, 5.206, 6.829], [1.966, 5.997, 3.162], [3.652, 9.213, 10.358], [9.74, 5.004, 2.031], [8.815, 7.625, 10.547], [3.155, 2.589, 4.622], [6.783, 5.172, 0.269], [0.941, 10.109, 6.908], [6.16, 0.293, 4.622]], "O": [[2.293, 4.211, 10.625], [10.128, 3.518, 0.809], [7.466, 10.714, 3.226], [9.414, 6.911, 6.367], [3.819, 2.299, 8.832], [5.356, 1.749, 1.827], [10.763, 11.073, 5.853], [9.215, 6.631, 3.195], [4.471, 3.717, 3.923], [1.14, 2.135, 4.845], [7.428, 3.456, 10.858], [7.844, 11.132, 5.75], [9.507, 1.389, 3.142], [2.88, 6.138, 1.571], [0.226, 9.363, 8.499], [8.628, 8.803, 4.716], [10.255, 8.494, 0.145], [3.642, 7.33, 9.857], [6.133, 1.542, 7.56], [5.822, 7.122, 7.31], [0.298, 8.454, 6.124], [5.004, 10.53, 3.391], [7.428, 4.841, 5.237], [7.942, 3.988, 2.357], [1.521, 0.754, 7.447], [5.493, 10.151, 5.953], [9.976, 6.19, 9.637], [7.831, 10.692, 8.45], [8.479, 6.172, 0.761], [0.994, 6.332, 8.254], [0.4, 0.027, 1.181], [5.943, 7.717, 4.464], [5.134, 4.495, 10.467], [0.234, 5.798, 1.562], [0.915, 5.844, 5.322], [0.599, 1.979, 10.07], [5.525, 4.436, 7.845], [3.387, 6.488, 4.253], [5.778, 5.611, 1.718], [0.953, 7.654, 3.308], [0.547, 3.749, 7.592], [2.7, 9.704, 6.456], [7.971, 3.094, 8.414], [10.249, 4.095, 3.579], [2.804, 1.706, 2.903], [1.965, 4.102, 3.123], [7.421, 8.863, 0.053], [5.332, 9.625, 9.258], [2.532, 10.043, 2.808], [4.543, 9.95, 0.665], [3.394, 6.008, 7.291], [8.8, 8.311, 8.77], [6.812, 6.445, 9.99], [4.285, 1.237, 5.275], [1.967, 8.715, 0.263], [2.876, 3.745, 6.13], [10.517, 9.552, 3.336], [6.869, 2.02, 4.307], [2.756, 10.494, 9.44], [9.336, 2.364, 5.892], [8.534, 0.143, 11.042], [3.062, 1.667, 0.383], [9.994, 1.376, 8.281], [6.12, 0.992, 10.315]], "Zr": [[10.319, 7.628, 4.566], [9.311, 10.878, 4.245], [3.959, 0.334, 1.901], [8.348, 3.462, 4.375], [6.016, 2.952, 9.088], [5.013, 6.147, 8.782], [0.906, 9.412, 1.942], [0.136, 2.013, 6.569], [8.176, 1.365, 7.337], [10.496, 7.447, 7.877]]}}, "structure_relaxed_by_dft": {"cubic_cell_side_angstrom": 11.109, "positions_angstrom": {"La": [[5.279, 5.415, 5.523], [9.865, 3.63, 9.481], [7.319, 8.059, 2.841], [0.446, 2.177, 2.355], [10.556, 10.925, 10.124], [7.266, 8.651, 6.674], [7.568, 1.622, 1.496], [3.738, 8.813, 4.48], [3.947, 3.849, 1.555], [1.42, 6.454, 10.716], [4.13, 0.239, 7.55]], "Nb": [[6.872, 10.448, 10.016], [2.319, 2.458, 9.943], [1.762, 5.203, 6.82], [1.969, 6.003, 3.162], [3.622, 9.141, 10.27], [9.756, 5.062, 2.039], [8.756, 7.591, 10.537], [3.113, 2.592, 4.578], [6.845, 5.042, 0.423], [0.946, 10.098, 6.929], [6.109, 0.289, 4.57]], "O": [[2.263, 4.196, 10.548], [10.211, 3.673, 0.763], [7.447, 10.653, 3.191], [9.391, 6.869, 6.368], [3.807, 2.284, 8.799], [5.308, 1.754, 1.799], [10.748, 11.021, 5.827], [9.205, 6.596, 3.278], [4.426, 3.727, 3.916], [1.098, 2.09, 4.763], [7.437, 3.343, 10.821], [7.799, 0.005, 5.699], [9.453, 1.412, 3.113], [2.904, 6.135, 1.572], [0.202, 9.329, 8.511], [8.624, 8.794, 4.754], [10.188, 8.497, 0.199], [3.645, 7.258, 9.811], [6.106, 1.523, 7.511], [5.894, 7.026, 7.345], [0.312, 8.425, 6.172], [4.989, 10.482, 3.309], [7.427, 4.797, 5.186], [7.928, 4.019, 2.236], [1.524, 0.8, 7.452], [5.456, 10.114, 5.895], [9.964, 6.18, 9.678], [7.781, 10.644, 8.41], [8.435, 6.228, 0.885], [0.997, 6.307, 8.244], [0.373, 0.02, 1.174], [5.923, 7.686, 4.474], [5.174, 4.431, 10.5], [0.274, 5.958, 1.655], [0.918, 5.823, 5.297], [0.52, 1.967, 10.094], [5.485, 4.391, 7.845], [3.397, 6.453, 4.263], [5.743, 5.536, 1.777], [1.069, 7.729, 3.41], [0.553, 3.734, 7.625], [2.674, 9.707, 6.371], [7.935, 3.088, 8.359], [10.222, 4.079, 3.549], [2.788, 1.726, 2.842], [1.934, 4.103, 3.103], [7.346, 8.826, 0.04], [5.303, 9.533, 9.13], [2.512, 10.033, 2.727], [4.554, 9.926, 0.575], [3.402, 5.963, 7.266], [8.739, 8.27, 8.759], [6.882, 6.327, 10.039], [4.26, 1.228, 5.204], [1.969, 8.678, 0.227], [2.788, 3.657, 6.134], [10.417, 9.484, 3.269], [6.824, 2.013, 4.231], [2.718, 10.394, 9.312], [9.304, 2.364, 5.837], [8.437, 0.138, 10.994], [2.998, 1.65, 0.32], [9.964, 1.35, 8.209], [6.015, 0.958, 10.257]], "Zr": [[10.322, 7.62, 4.602], [9.284, 10.842, 4.225], [3.908, 0.334, 1.829], [8.331, 3.424, 4.305], [5.994, 2.907, 9.085], [5.093, 6.082, 8.838], [0.864, 9.349, 1.902], [0.151, 2.037, 6.522], [8.138, 1.357, 7.295], [10.45, 7.428, 7.88]]}}, "run_times": ["melt and quench on the learned potential PET-MAD-S 1.6 (with VASP's single points, to correct its pressure), 6 runs (96 to 102 atoms): 7,508 to 12,985 s each on 4 vCPUs (AMD EPYC).", "r²SCAN+rVV10 relaxation in VASP, 6 runs (96 to 102 atoms): 638 to 3,351 s each on 16 vCPUs (AMD EPYC, Intel Xeon).", "r²SCAN response to a field in VASP, 4 runs (96 to 102 atoms): 2,077 to 5,948 s each on 16 vCPUs (AMD EPYC, Intel Xeon).", "r²SCAN+rVV10 force constants in VASP, 4 runs (96 to 102 atoms): 1,009 to 2,380 s each on 16 vCPUs (AMD EPYC, Intel Xeon).", "r²SCAN+rVV10 elastic constants in VASP, 6 runs (96 to 102 atoms): 1,149 to 2,209 s each on 16 vCPUs (AMD EPYC, Intel Xeon).", "HSE06 levels in VASP, 4 runs (96 to 102 atoms): 482 to 623 s each on 16 vCPUs (AMD EPYC, Intel Xeon).", "r²SCAN optical spectrum in VASP, 4 runs (96 to 102 atoms): 1,052 to 1,597 s each on 16 vCPUs (AMD EPYC, Intel Xeon)."]}